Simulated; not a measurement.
{"step": "TiCpCl2* + AlH(CH3)2Cl* → Ti(CH3)CpCl2* + AlH(CH3)Cl*", "abbreviations": {"Cp": "cyclopentadienyl, C5H5"}, "face": "γ-TiAl(110)", "about": "Part of a network of reactions for the thermal atomic layer deposition of TiAl on itself. The slab was cut from the crystal at rev-vdW-DF2's lattice (a = 2.808, c = 4.064 Å), and is 8.4 Å thick, with its lowest 57% of atoms held and Al outermost. Its indices are those of the usual four-atom cell, whose a is √2 times that one. In rev-vdW-DF2 it had the lowest surface energy, by only 1 to 3%, of 8 endings of 5 low-index faces that aren't polar, each in its smallest cell, at chemical potentials midway between those of the film's equilibria with its two neighbouring solids. In rev-vdW-DF2's tests of this slab with Cl, CO and an adatom, a finer k-mesh than the energies' moved an energy of adsorption by up to 0.02 eV (1.3%), a wider cell (where the site was the same) by 0.02 eV (1.4%), and more held layers by 0.09 eV (6.0%), where the percentages are of those energies' mean size. The film is taken to be this form of the crystal, though it may grow in another, or be amorphous. The clean slab has no moment in rev-vdW-DF2, but r²SCAN+rVV10 has a magnetic state that is 5 meV an atom lower, which isn't used.", "method": "Plane-wave PAW DFT in our DFT code. rev-vdW-DF2 made the structures and vibrations, from starts that learned potentials proposed, and r²SCAN+rVV10, optB88-vdW and RPBE are single points on those structures. optB88-vdW is close kin to rev-vdW-DF2, so their agreement shows little, and RPBE has no dispersion, so it binds large fragments too weakly. A star marks what is adsorbed. Each fragment is alone in its cell on a clean face, where a film that grows is crowded and rough. Energies are electronic, with no zero-point energy unless they say so. The slab is Al64Ti48, with its lowest 64 atoms held, in a cell of 1.83 nm² by 27.5 Å, with a dipole correction. Its k-mesh is 2×2 shifted for structures and 2×2 shifted for energies, which are extrapolated from a Gaussian smearing of 0.2 eV. Each energy had a search for lower electronic states. rev-vdW-DF2's also tested for a magnet, and the other methods have spin only where it found one. Wavenumbers are with the slab held still, so by the reduced mass the stretch of a bond to one of its atoms is too low, by up to about half where that atom is much the lighter. Reactants and products are each at their lowest found, and apart, from runs that aren't among those timed here. Atoms count as bonded within 1.22 times the sum of their covalent radii plus 0.1 Å, and hollows of different stacking aren't told apart.", "search": "The learned potential PET-MAD began 36 scans and 80 guesses with the bonds half made, and refined the lowest. Another learned potential climbed from 32 copies of the lowest tops. DFT tried 2 of the lowest paths, and a lower one may exist. Moves between sites and conformers are taken to be faster than the step. One calculator jumped between all these structures, which is the likely cause of any warning on its trajectory's energy.", "known_errors": ["Against 15 barriers of small molecules on Ru, Rh, Ir and NiAl, derived from measurements (three are those of functionals that match molecular beams, one of them RPBE), the mean absolute error was 0.41 eV (46% of the mean size) in rev-vdW-DF2, 0.50 (55%) in r²SCAN+rVV10, 0.35 (39%) in optB88-vdW and 0.16 (18%) in RPBE. On average rev-vdW-DF2 put the 7 from the gas 0.56 eV (77%) too low, the 5 splittings on the surface 0.29 eV (31%) too low and the 3 recombinations 0.28 eV (22%) too high. In rev-vdW-DF2, 29 differences between them of over 0.2 eV (0.87 on average) were 58% off, and 86% had the right sign. So rev-vdW-DF2 missed our pass mark (0.2 eV and 25%, with differences under 50% off and 85% right in sign). RPBE met it. Trends between faces are barely tested. No measured case had a halogen, a precursor or a large ligand, or was on Mo or a silicide.", "In all 26 whole reactions that were checked against tabulated enthalpies (of metal halides, carbonyls and RuO₄), all four methods put the way from the gaseous precursor to the film too far uphill, by a mean 1.6 to 1.9 eV a molecule (47% to 57% of the mean size). Their spread doesn't show this error, and how it's shared among the steps is unknown.", "A random 162 steps were searched again on PET-MAD alone, about three times as hard and from another seed. In rev-vdW-DF2 its top was over 0.1 eV lower (about 14% of a typical barrier) in 24, and that much higher in 11. Only 10 of the lower ones were converged saddles that lead to the products, and those were at most 0.5 eV lower.", "As a test of the program alone, VASP made r²SCAN+rVV10 single points on the same structures for 1099 steps of smaller fragments without spin. Its barriers differed from our DFT code's by a mean 0.004 eV (0.6% of their mean size), and by at most 0.03."], "outcome": "On the lowest proposed path DFT couldn't converge this step's saddle, so the barrier is only an estimate, which may be too high or too low. The top is no stationary point: DFT relaxed it with its reacting coordinates held where PET-MAD's path was highest, and with springs on any other bond within the adsorbate that was about to part. Its distances from the slab were held too, as a first relaxation slid away from that point or was otherwise unsound. ", "reaction_energy_eV": {"rev-vdW-DF2": 0.59, "r²SCAN+rVV10": 0.69, "optB88-vdW": 0.5, "RPBE": 0.65, "range": "0.19 eV, 31% of their mean size (0.19 eV without RPBE)", "signs": "agree"}, "in_rev-vdW-DF2": {"apart": {"TiCpCl2*": "Ti to 4 Al and 1 Ti; Cl to 1 Al (×2)", "AlH(CH3)2Cl*": "Al to 4 Al and 1 Ti; C to 1 Al (×2); H to 2 Ti", "AlH(CH3)Cl*": "Al to 4 Al and 1 Ti; Cl to 1 Al; H to 1 Al", "Ti(CH3)CpCl2*": "Ti to 4 Al and 1 Ti; C to 1 Al (×2); Cl to 1 Al (×2)"}, "at_the_top": {"bonds_to_the_slab_Å": {"Ti1–Al(s)": [2.9, 3.0, 3.03, 3.08], "Ti1–Ti(s)": [2.97], "Cl12–Al(s)": [2.3], "Cl13–Al(s)": [2.48], "Al14–Al(s)": [2.71, 2.86, 3.1, 3.17], "Al14–Ti(s)": [2.8], "C19–Al(s)": [2.09], "H24–Al(s)": [1.88], "H24–Ti(s)": [1.88, 1.94]}, "own_bonds_Å": {"Ti1–C2": 2.4, "Ti1–C4": 2.41, "C2–C4": 1.44, "Ti1–C6": 2.44, "C4–C6": 1.42, "Ti1–C8": 2.41, "C6–C8": 1.42, "Ti1–C10": 2.41, "C2–C10": 1.42, "C8–C10": 1.42, "Ti1–Cl12": 2.53, "Ti1–Cl13": 2.51, "Al14–C15": 2.11, "Al14–C19": 2.31, "Al14–Cl23": 2.21, "Al14–H24": 1.9}, "bader_charge_e": -2.34, "bader_charges_e": {"Ti1": 1.26, "C2": -0.27, "C4": -0.2, "C6": -0.1, "C8": -0.12, "C10": -0.11, "Cl12": -0.8, "Cl13": -0.79, "Al14": 1.77, "C15": -0.66, "C19": -0.88, "Cl23": -0.84}, "work_function_eV": {"clean": 4.27, "with_it": 4.05}, "d_band_centre_of_the_bonded_atoms_when_clean_eV": 1.13, "largest_move_of_a_slab_atom_Å": 0.42, "wavenumbers_cm-1": "29 37 50 61 72 76 94 98 107 117 142 156 163 170 179 192 197 207 219 222 252 254 283 298 314 318 399 411 453 561 579 582 609 650 688 790 803 813 823 838 845 899 907 978 1000 1041 1054 1110 1132 1188 1197 1227 1236 1343 1358 1371 1381 1399 1403 1409 1422 2889 2891 2928 2998 3012 3030 3075 3088 3135 3154 3159", "structure_Å": "Ti1 0.00 0.00 1.68; C2 0.60 2.14 2.58; H3 0.66 3.14 2.14; C4 1.73 1.27 2.78; H5 2.74 1.46 2.43; C6 1.34 0.26 3.70; H7 1.97 -0.55 4.05; C8 -0.02 0.47 4.04; H9 -0.62 -0.16 4.69; C10 -0.46 1.65 3.38; H11 -1.46 2.08 3.44; Cl12 -2.48 -0.16 2.16; Cl13 1.53 -1.99 1.74; Al14 -0.62 -4.85 1.57; C15 -1.32 -3.17 2.63; H16 -0.73 -2.25 2.69; H17 -2.35 -2.93 2.36; H18 -1.33 -3.57 3.67; C19 -2.46 -6.00 2.38; H20 -1.63 -6.15 3.09; H21 -2.95 -6.99 2.40; H22 -3.16 -5.28 2.83; Cl23 1.02 -5.75 2.76; H24 -1.64 -4.55 0.00; Ti(s) -0.04 -0.02 -1.29; Al(s) -2.40 -0.99 0.01; Al(s) 0.01 2.39 0.04; Al(s) -0.15 -2.51 -0.01; Al(s) 2.31 0.86 -0.03; Ti(s) -0.27 -5.01 -1.20; Al(s) -0.23 -7.49 -0.01; Al(s) -2.68 -6.08 0.30; Al(s) 2.07 -4.32 0.00; Ti(s) -2.55 -3.47 -1.34"}}, "notes": ["Whatever has over nine atoms other than H is in a wider cell than the rest. Each energy is taken against its own cell's clean slab.", "Past the top further bonds part, to give Ti(CH3)CpCl* + Al(CH3)Cl* + Cl* + H*, so the path doesn't end at the equation's products, and any backward rate follows only from detailed balance."], "doubts": ["Some of these results are doubtful; see the notes after them."], "notes_on_the_results": {"doubts": ["TiCpCl2* has a moment, but r²SCAN+rVV10 would make the whole slab a magnet. So that method ran without spin, and its energy includes rev-vdW-DF2's change with spin, of -0.02 eV.", "TiCpCl2* has a moment in RPBE that differs from rev-vdW-DF2's by over 2 μB, so that energy may include the slab's own magnetism.", "AlH(CH3)2Cl* is 0.19 eV higher in rev-vdW-DF2 in the lowest pose found with no bond past the usual limit."]}, "run_times": ["a search for a fragment's poses with the learned potential PET-MAD (125 atoms): 1,309 s on 16 vCPUs (AMD EPYC).", "a search for a step's saddles with the learned potential PET-MAD (136 atoms): 7,260 s on 16 vCPUs (Intel Xeon).", "rev-vdW-DF2 search for a saddle and its ends in our DFT code, with the learned potential PET-MAD choosing the steps (136 atoms): 6,338 s on 16 vCPUs (AMD EPYC).", "rev-vdW-DF2 relaxation of a slab in our DFT code (112 atoms): 58 s on 16 vCPUs (AMD EPYC).", "rev-vdW-DF2 single point on a slab in our DFT code, with a search for lower electronic states, 3 runs (112 to 136 atoms): 32 to 1,069 s each on 16 vCPUs (AMD EPYC, Intel Xeon).", "r²SCAN+rVV10 single point on a slab in our DFT code, with a search for lower electronic states, 2 runs (112 to 136 atoms): 96 to 160 s each on 16 vCPUs (AMD EPYC).", "optB88-vdW single point on a slab in our DFT code, with a search for lower electronic states, 2 runs (112 to 136 atoms): 53 to 148 s each on 16 vCPUs (AMD EPYC, Intel Xeon).", "RPBE single point on a slab in our DFT code, with a search for lower electronic states, 2 runs (112 to 136 atoms): 35 to 39 s each on 16 vCPUs (AMD EPYC).", "searches for saddles and their ends with a learned potential, and not DFT (136 atoms): 40 s on one shared H100.", "rev-vdW-DF2 relaxation of a held top in our DFT code, with the learned potential PET-MAD choosing the steps (136 atoms): 217 s on 16 vCPUs (Intel Xeon).", "rev-vdW-DF2 force constants of an adsorbate by finite differences in our DFT code, 4 runs (136 atoms): 989 to 1,263 s each on 16 vCPUs (AMD EPYC)."]}